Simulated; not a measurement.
{"formula": "Ti2GeSi3", "space_group": "Pmmn", "property": "electron–phonon coupling and superconductivity", "method": {"name": "Harmonic phonons and their coupling to the electrons by linear response in r²SCAN, without spin–orbit coupling, and then the isotropic Eliashberg equations, with an assumed μ* of 0.13, the conventional value (arXiv:cond-mat/9604124), which we take at the phonons' root mean square energy", "program": "dft", "known_error": "In our tests on 39 superconductors it gave 0.3 to 5.5 times the measured transition temperature, and typically 1.3 times, on 20 its λ was typically 1.5 times the value inferred from experiment, and a few metals that hardly superconduct, or don't, got transitions of up to 12 K."}, "notes": ["The mesh of phonons stands for a supercell 13 Å wide. The electrons' smearing of 0.4 eV, with which the phonons were calculated, can hide a weak charge-density wave.", "A transition temperature of zero means that none was found down to 0.1 K."], "values": {"electron_phonon_coupling_lambda": 0.17, "lambda_by_the_element_that_moves": {"Ti": 0.06, "Ge": 0.03, "Si": 0.09}, "three_lowest_branches_share_of_lambda_percent": 11, "most_strongly_coupled_share_of_the_zone_that_gives_half_of_lambda_percent": 33, "superconducting_temperature_K": 0.0, "superconducting_temperature_at_other_mu_star_K": {"0.10": 0, "0.16": 0}, "superconducting_temperature_anisotropic_K": 0.0, "sommerfeld_coefficient_with_phonon_enhancement_mJ_per_K2_per_mol_of_formula_units": 3.7, "states_of_both_spins_at_fermi_level_per_eV_per_atom": 0.22, "plasma_energy_eV": 3.0, "root_mean_square_fermi_speed_1e6_m_per_s": 0.47, "coupling_weighted_logarithmic_mean_phonon_energy_meV": 30, "coupling_weighted_root_mean_square_phonon_energy_meV": 34, "lambda_times_mean_square_phonon_energy_meV2": 200, "phonon_energy_below_which_half_of_lambda_lies_meV": 35, "highest_phonon_energy_meV": 52}, "structure": {"origin_choice": 2, "cell": {"a": 3.553, "b": 3.582, "c": 13.816}, "sites": [["Ti", "2a", 0.25, 0.25, 0.1443], ["Ti", "2b", 0.25, 0.75, 0.3567], ["Ge", "2a", 0.25, 0.25, 0.8074], ["Si", "2a", 0.25, 0.25, 0.4999], ["Si", "2b", 0.25, 0.75, 0], ["Si", "2b", 0.25, 0.75, 0.6856]], "relaxed_in": "r²SCAN", "starting_structure": "an ordered model of a disordered alloy, made by putting other elements into a structure from the Materials Project or the Crystallography Open Database and relaxing it with the learned potential PET-OMat"}, "ground_state": {"method": "r²SCAN", "program": "dft", "energy_above_hull_meV_per_atom": 38, "magnetic_order": "none"}, "notes_on_the_results": {"notes": ["With an eighth of the points on the mesh for the Fermi surface, λ comes out 8% lower. That is usually mostly the coarser mesh's own error, and no error bar. The full mesh's density of states is within 3% of the converged one. The phonons' own mesh wasn't refined. The phonons were calculated directly at only some of the wavevectors that would double the primitive cell, so an instability there could be missed. They are only interpolated at q = (0, 0, 0.5), q = (0, 0.5, 0), q = (0, 0.5, 0.5), q = (0.5, 0, 0.5), q = (0.5, 0.5, 0) and q = (0.5, 0.5, 0.5) in the reciprocal axes of the cell that is given."]}, "run_times": {"this_property": ["r²SCAN single point, 2 runs (12 atoms): 8 s (50 k-points) and 19 s (504 k-points) on 4 vCPUs (AMD EPYC).", "r²SCAN relaxation (12 atoms, 224 k-points, 5 steps): 10 s on 16 vCPUs (AMD EPYC).", "r²SCAN DFPT electron–phonon coupling with its ground state, Boltzmann resistivity and Eliashberg equations (12 atoms, 324 k-points, 12-point q-mesh, 6,144-point fine k- and q-mesh): 3.0 h on 60 vCPUs (Intel Xeon).", "Together these used 180 vCPU-hours."]}}